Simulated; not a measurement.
{"formula": "TiNF", "space_group": "Pmmn", "property": "lattice thermal conductivity", "of": {"temperature_K": 600}, "method": {"name": "the phonons' Boltzmann equation with three-phonon, four-phonon and isotope scattering, and wave-like tunnelling between branches, on forces from r²SCAN+rVV10", "program": "The DFT code, phono3py 4.13 and FourPhonon 1.3, with our own scripts for the force constants", "known_error": "In our tests near 300 K, some in PBEsol, crystals that were too anharmonic for this method or had imaginary modes came out at 0.3 to 4 times the measured value."}, "notes": ["The crystal is taken as perfectly ordered, and any mixing of its elements on one kind of site, as in a solid solution, would usually lower the conductivity, and greatly if their masses differ widely.", "Wavevectors q are in the reciprocal axes of the conventional cell."], "caution": "Some of these results are doubtful; see the notes after them.", "values": {"conductivity_W_per_m_K": null}, "structure": {"origin_choice": 2, "cell": {"a": 3.049, "b": 3.927, "c": 5.692}, "sites": [["Ti", "2a", 0.25, 0.25, 0.1435], ["N", "2b", 0.25, 0.75, 0.082], ["F", "2b", 0.25, 0.75, 0.6233]], "relaxed_in": "r²SCAN+rVV10", "starting_structure": "a calculated one from the Alexandria database"}, "ground_state": {"method": "r²SCAN+rVV10", "program": "dft", "energy_above_hull_meV_per_atom": 60, "magnetic_order": "none"}, "notes_on_the_results": {"notes": ["The conductivity isn't settled, since at 600 K the calculated widths of its phonons are on average 8.6% of their frequencies, and we trust this perturbation theory only up to 8%. The fitted force constants give no imaginary phonon.", "The solution itself came to 5.24 W/(m K), as a mean over directions. That and the figures below may be far off, and count as no values. In our tests, crystals that were too anharmonic mostly came out at 0.4 to 0.9 times their measured conductivities, but CuI at 4 times. The force constants were fitted to the forces in 156 randomly displaced supercells, with Born charges found by perturbation theory with r²SCAN.", "By direction, the solution came to 8.30 W/(m K) along a, 5.94 along b and 1.49 along c. The lowest isn't settled, since much of it is tunnelling between modes, which this method overestimates across weakly bound layers or chains.", "The heat capacity is 3.36 MJ/(m³ K). In displacements as large as classical thermal motion's, the cubic forces are 20% of the harmonic ones. The strongest bonds set that figure, which says little of a loosely held atom. Over all the modes, most of which carry little heat, the phonons' widths are on average 8.6% of their frequencies. Four-phonon collisions make 15% of the scattering of those that carry the heat.", "Half of the heat is carried by phonons below 92 cm⁻¹, and nine tenths below 426, in a spectrum that reaches 818. Half is carried by free paths of over 11 nm, in modes that hold 1.5% of the heat capacity. Half is carried by phonons that are faster than 4.3 km/s, and half by those that live longer than 2.5 ps. These medians follow whichever modes still carry the heat, so more scattering can raise them.", "By frequency, in steps of 100 cm⁻¹ from zero, the shares of the heat are 53, 25, 6, 4, 3 and 3%, with 5% above 600. By branch, counted from the lowest at each wavevector, the first 6 carry 25, 22, 27, 3, 1 and 2%, and the other 12 together 19%.", "These are the 8 modes with the largest shares of the heat on this mesh of 1,989 wavevectors, each with its number of equivalent wavevectors, its frequency, speed and lifetime, and their joint share: branch 3 at q = (1/17, 0, 1/9), ×4, 66 cm⁻¹, 9.3 km/s, 7.0 ps, 2.6%; branch 3 at q = (1/17, 0, 0), ×2, 63 cm⁻¹, 9.7 km/s, 9.0 ps, 2.0%; branch 2 at q = (1/17, 0, 1/9), ×4, 38 cm⁻¹, 5.1 km/s, 18 ps, 2.0%; branch 3 at q = (1/17, 1/13, 1/9), ×8, 86 cm⁻¹, 8.5 km/s, 3.6 ps, 2.0%; branch 2 at q = (1/17, 0, 0), ×2, 35 cm⁻¹, 5.4 km/s, 25 ps, 1.8%; branch 3 at q = (0, 0, 1/9), ×2, 26 cm⁻¹, 3.8 km/s, 47 ps, 1.7%; branch 3 at q = (0, 1/13, 1/9), ×4, 60 cm⁻¹, 8.0 km/s, 5.3 ps, 1.4%; branch 3 at q = (1/17, 1/13, 0), ×4, 84 cm⁻¹, 8.7 km/s, 4.2 ps, 1.3%. The modes nearest Γ also stand for the longer waves that the mesh misses, so their shares, and those of the lowest frequencies, depend on the mesh.", "It would be 18% higher without four-phonon scattering, the same with one isotope of each element, and 1% lower by relaxation times, which treat every collision as resisting the flow. Tunnelling between modes gives 13% of it, or 0.67 W/(m K), which is left out of the shares of the heat above. Our own correction for the longest sound waves, which phono3py's mesh samples poorly, gives 8% of the conductivity. In grains of 100 nm, whose walls scatter every phonon, it is 4.45 W/(m K), or 85% as much. That includes 0.68 W/(m K) of tunnelling, which was calculated again with the walls' scattering added to the modes' widths. Of the heat in those grains, tunnelling aside, half is carried below 108 cm⁻¹ and nine tenths below 479, and the lowest three branches carry 69%. Tunnelling isn't calculated again for the mean values without four-phonon scattering and with one isotope of each element, but is held at 0.67 W/(m K).", "By the fitted force constants, the lowest optical mode at Γ is 135 cm⁻¹, moving the atoms mostly along a, with 41% of its kinetic energy on Ti, 30% on F and 29% on N; and the lowest mode of the waves that double the cell, at q = (0, 0, 1/2), is 45 cm⁻¹, moving the atoms mostly along b, with 71% of its kinetic energy on Ti, 19% on N and 11% on F. A mode can be low because its atoms are heavy, so these shares needn't show which atom is held most loosely.", "At 600 K its phonons are strongly damped. Heat then also shifts their frequencies, which is left out, and can change the value by a third or more.", "A separate calculation of its harmonic spectrum, by frozen waves, found no imaginary mode at its own wavevectors.", "The remaining notes are on the crystal's structure and ground state.", "Another structure of this formula, one built by analogy with a form of ZrNF, in space group P4/nmm, lies 22 meV per atom below the crystal.", "At its size, the gap in r²SCAN+rVV10 is typically 20 to 40% too narrow, by our tests, and can be under half the real one."]}, "run_times": {"this_property": ["Drawing of randomly displaced supercells: 2 s on 4 vCPUs (AMD EPYC).", "r²SCAN+rVV10 single point, 54 runs: from 6 s (18 atoms, 80 k-points) to 12 s (30 atoms, 3×3×3 k-mesh) on 16 vCPUs, summing to 7.4 min.", "r²SCAN+rVV10 single point, 106 runs: from 9 s (18 atoms, 36 k-points) to 20 s (30 atoms, 18 k-points) on 4 vCPUs, summing to 23 min.", "r²SCAN DFPT permittivity and Born charges with their ground state (6 atoms, 320 k-points, 1,989-point k-mesh for the density and further k-points of its own for the field's response): 21 s on 16 vCPUs (AMD EPYC).", "phono3py and FourPhonon, phonon Boltzmann transport with three-phonon scattering and randomly sampled four-phonon processes, after a fit of force constants to given forces (6 atoms, 1,989 three-phonon q-points): 4.1 min on 16 vCPUs (Intel Xeon).", "Together these used 4.7 vCPU-hours."]}}